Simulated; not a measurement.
{"formula": "Mg2Pd3Au", "space_group": "Cmmm", "property": "electric field gradients and quadrupole couplings", "method": {"name": "r²SCAN", "program": "our DFT code", "known_error": "These runs use's own PAW data, which differ from the ground state's."}, "notes": ["The gradients are for atoms at rest. Vzz is the tensor's principal value of largest size. A coupling is the size of eQVzz/h, for the isotope's tabulated quadrupole moment Q (Stone, IAEA, INDC(NDS)-0833, 2021). A site's number counts its element's sites in the structure's order.", "Spin–orbit coupling is left out, which can move the gradients at and beside Au. In our tests it moved some heavy elements' by next to nothing, and Bi's in Bi₂Se₃ by over half."], "caution": "Some of these results are doubtful; see the notes after them.", "structure": {"cell": {"a": 4.14, "b": 12.428, "c": 3.684}, "sites": [["Mg", "4i", 0, 0.3404, 0], ["Pd", "2c", 0.5, 0, 0.5], ["Pd", "4j", 0, 0.1713, 0.5], ["Au", "2a", 0, 0, 0]], "relaxed_in": "r²SCAN", "starting_structure": "a calculated one from the Alexandria database"}, "values": {"sites": {"Mg": {"Vzz_1e21_V_per_m2": -0.56, "asymmetry": 0.85, "isotope": "25Mg", "quadrupole_coupling_size_MHz": 2.67, "highest_NQR_line_MHz": 0.725}, "Pd1": {"Vzz_1e21_V_per_m2": -6.79, "asymmetry": 0.4, "isotope": "105Pd", "quadrupole_coupling_size_MHz": 108, "highest_NQR_line_MHz": 31.6}, "Pd2": {"Vzz_1e21_V_per_m2": 6.73, "asymmetry": 0.67, "isotope": "105Pd", "quadrupole_coupling_size_MHz": 107, "highest_NQR_line_MHz": 30.0}, "Au": {"Vzz_1e21_V_per_m2": 9.98, "asymmetry": 0.48, "Vzz_axis": "along b", "isotope": "197Au", "quadrupole_coupling_size_MHz": 132, "highest_NQR_line_MHz": 68.5}}}, "ground_state": {"method": "r²SCAN", "program": "our DFT code", "energy_above_hull_meV_per_atom": 0, "magnetic_order": "none"}, "notes_on_the_results": {"notes": ["By Löwdin's projections in our DFT code, Au's d orbitals hold 9.77 electrons, and dxy + dx²−y² − (dxz + dyz)/2 − dz² is −0.01, with z along the axis of Vzz. These counts move charge from anions to cations, so they compare only between sites with like neighbours, and to about 0.03 electron. A positive imbalance makes Vzz more positive, but uneven p orbitals, which aren't counted, often outweigh it.", "The gradient at Pd1 and Pd2 is what is left of large parts that cancel. In our repeats of gradients over 0.3 × 10²¹ V/m² that passed our other checks, our DFT code's and VASP's sizes differed by over a quarter at 3 of 36 sites of Pd.", "The gradient at Au is less sure than the known error says. Those of linear gold(I) were 11 to 38% too small, and those of square-planar gold(III) up to 1.9 mm/s off, most of all where the measured one is near zero.", "At Mg, Pd1 and Pd2, a coarser mesh of k-points may change the gradient by up to a quarter, or by 0.04 × 10²¹ V/m² where it is small.", "Where the asymmetry is near 1, Vzz's sign and axis say little."]}, "run_times": {"this_property": ["Our DFT code, r²SCAN single point with electric field gradients (6 atoms, 4,200 k-points): 1.8 min on 4 vCPUs (Intel Xeon).", "Our DFT code, r²SCAN single point with electric field gradients on a coarser k-mesh as a check (6 atoms, 1,800 k-points): 47 s on 4 vCPUs (Intel Xeon).", "Our DFT code, r²SCAN single point (6 atoms, 864 k-points): 27 s on 4 vCPUs (AMD EPYC).", "Together these used 12 vCPU-minutes."]}}